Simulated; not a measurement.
{"fragment": "H2", "formula": "H2", "covered_by": "dmbd*, 3 in the cell, or 1.9 a nm²", "abbreviations": {"dmbd": "2,3-dimethylbutadiene, C6H10"}, "face": "Ru(0001)", "about": "Part of a network of reactions for the thermal atomic layer deposition of Ru on itself. The slab was cut from the crystal at rev-vdW-DF2's lattice (a = 2.711, c = 4.276 Å), and is 6.4 Å thick, with its lowest 50% of atoms held. In rev-vdW-DF2's tests of this slab with Cl, CO and an adatom, a finer k-mesh than the energies' moved an energy of adsorption by up to 0.01 eV (0.5%), a wider cell (where the site was the same) by 0.01 eV (0.6%), and more held layers by 0.07 eV (3.3%), where the percentages are of those energies' mean size.", "method": "Plane-wave PAW DFT in our DFT code. rev-vdW-DF2 made the structures and vibrations, from starts that learned potentials proposed, and r²SCAN+rVV10, optB88-vdW and RPBE are single points on those structures. optB88-vdW is close kin to rev-vdW-DF2, so their agreement shows little. RPBE has no dispersion, so it binds large fragments too weakly, to the slab and to each other. A star marks what is adsorbed. Energies are electronic, with no zero-point energy unless they say so. PET-MAD ran with D3 dispersion. The slab is Ru100, with its lowest 50 atoms held, in a cell of 1.59 nm² by 25 Å, with a dipole correction. Its k-mesh is 2×2 shifted for structures and 3×3 shifted for energies, which are extrapolated from a Gaussian smearing of 0.2 eV. Each energy had a search for lower electronic states. rev-vdW-DF2's also tested for a magnet, and the other methods have spin only where it found one. In a bond or a structure the slab's atoms are marked (s) and the layer's (l), and z is from the slab's highest atom under the layer alone. Atoms count as bonded within 1.22 times the sum of their covalent radii plus 0.1 Å, and hollows of different stacking aren't told apart. Wavenumbers are with the slab held still, so by the reduced mass the stretch of a bond to one of its atoms is too low, by up to about half where that atom is much the lighter. The layer is held still too, so the stretch of a heavy atom's bond to one of its light atoms can be several times too low. The layer's copies are spectators, and whatever the equation names is added to them. Every structure has that same count, which stay whole on the slab but are arranged anew, and its energy is taken against the layer alone, as its own search arranged it, which needn't be the lowest way. What is added can squeeze the spectators into the rest of a small cell, which can cost more than on a wide face at this coverage. Only a metal atom that is added, bare or in a complex, may bond to spectators, and not if one of its ligands is their like. Any other bond to one counts as another species, and so as another step. Whether such a layer would form, or last at a process's temperature, isn't tested here.", "the_layer_alone_in_rev-vdW-DF2": {"copies_by_their_bonds": {"C to 1 Ru (×2); C to 3 Ru": 1, "C to 1 Ru (×3); C to 3 Ru; H to 1 Ru": 1, "C to 1 Ru (×2); C to 2 Ru; C to 3 Ru; H to 1 Ru (×2)": 1}}, "known_errors": ["Against 9 binding energies of H, O and small molecules on Ru, Rh and Ir, derived from measurements, the mean absolute error was 0.33 eV (29% of the mean size) in rev-vdW-DF2, 0.49 (43%) in r²SCAN+rVV10, 0.33 (29%) in optB88-vdW and 0.29 (25%) in RPBE. In rev-vdW-DF2, all of them were too strong. RPBE's error is mostly that of NH₃ and two alkanes, which it binds too weakly or not at all. In rev-vdW-DF2, 7 differences between them of over 0.2 eV (0.61 on average) were 25% off, and 100% had the right sign. So rev-vdW-DF2 missed our pass mark (0.2 eV and 25%, with differences under 50% off and 85% right in sign). Trends between faces are barely tested. No measured case had a halogen, a precursor or a large ligand, or was on Mo or a compound.", "That check is of clean faces. Among spectators only two values were checked, water's binding among O on Ru and CO's barrier to burning among O on Rh (with 0.44 of a layer, against the measured 0.5), and the mean absolute error was 0.18 eV (20% of the mean size) in rev-vdW-DF2, 0.33 (37%) in r²SCAN+rVV10, 0.18 (21%) in optB88-vdW and 0.27 (30%) in RPBE. These are too few for a pass.", "A lower arrangement may exist. A fragment that is no step's reactant has seldom had such a start.", "Of 161 random states and tops on covered faces, a search twice as long from another seed found one lower by over 0.1 eV for 29 (18%), by 1.12 eV at most, and only a higher one for 25. It found one for 1 of the 2 that had none.", "In 14 random cases with no spin in the narrower cells, VASP's r²SCAN+rVV10 gave the saddles' heights over their two ends within 0.008 eV of this program's on average (1.0% of their mean size), and 0.04 eV at worst."], "search": "The learned potential PET-MAD relaxed 56 starts, and then 32 changes to the lowest. The starts brought the free molecule down onto the layer or into a hole in it, or took its poses from the clean face, so a lower form may lie behind a barrier. Some were set aside, as it broke up (1 start). Another learned potential relaxed the lowest again. DFT relaxed 5 of the proposed structures.", "reaction": "H2(g) → H2*", "its_energy_eV": {"covered": {"rev-vdW-DF2": -0.47, "r²SCAN+rVV10": -0.63, "optB88-vdW": -0.3, "RPBE": -0.15, "range": "0.48 eV, 124% of their mean size (0.33 eV without RPBE)", "signs": "agree"}, "clean": {"rev-vdW-DF2": -0.52, "r²SCAN+rVV10": -0.69, "optB88-vdW": -0.44, "RPBE": -0.28}}, "rise_from_the_clean_face_eV": {"rev-vdW-DF2": 0.05, "r²SCAN+rVV10": 0.06, "optB88-vdW": 0.14, "RPBE": 0.14, "range": "0.09 eV, of values near zero (0.09 eV without RPBE)", "signs": "agree"}, "entrance": "PET-MAD pressed the molecule through the layer onto the slab and lifted it off in several ways, and DFT relaxed only the highest point of the lowest one or two, with the height of its centre held and springs that keep its bonds from stretching far, which can raise it. A point whose layer then moved by over 0.8 Å is passed over, so the easiest way in may be lower. It lay 5.8 Å from the slab, and at -0.04 eV against the free molecule in rev-vdW-DF2. So no clear barrier over the gas was seen, but the potential may hide one further in. The layer moved by up to 0.4 Å in that relaxation, so a point further in may lie higher.", "in_rev-vdW-DF2": {"bonded": "H to 1 Ru (×2)", "bonded_on_the_clean_face": "H to 1 Ru (×2)", "bonds_to_the_slab_Å": {"H1–Ru(s)": [1.7], "H2–Ru(s)": [1.71]}, "own_bonds_Å": {"H1–H2": 0.98}, "bader_charge_e": -0.1, "bader_charges_e": {"H1": -0.05, "H2": -0.05}, "work_function_eV": {"the_layer_alone": 3.64, "with_it": 3.64}, "wavenumbers_cm-1": "217 339 415 647 1794 2010", "to_the_nearest_spectators_Å": ["H1–H(l) 2.09", "H1–H(l) 2.52", "H2–H(l) 3.28"], "structure_Å": "H1 0.00 0.00 1.59; H2 0.48 0.85 1.55; Ru(s) 0.16 0.38 -0.07; H(l) -1.37 0.06 3.17; H(l) 1.75 -1.81 1.76; H(l) 2.02 3.45 2.81"}, "notes": ["Some of the clean face's values are from a cell of another width."], "doubts": ["Some of these results are doubtful; see the notes after them."], "notes_on_the_results": {"doubts": ["In rev-vdW-DF2 1 of 5 starts of H2* didn't stay as they were. The lowest of those became 2 H*, 0.11 eV above the given state, which may be short-lived.", "On PET-MAD 9 of 40 starts of H2* on the clean face broke up, so it may split as it lands. Its state is only the lowest that stayed whole."]}, "run_times": ["a search for a fragment's layers with the learned potential PET-MAD (212 atoms): 4,407 s on 16 vCPUs (AMD EPYC).", "anneals by molecular dynamics, and relaxations with a learned potential, and not DFT (148 atoms): 120 s on one shared H100.", "relaxations with a learned potential, and not DFT, 2 runs (148 to 150 atoms): 1 to 3 s each on one shared H100.", "rev-vdW-DF2 relaxation of a slab in our DFT code, 9 runs (148 to 150 atoms): 168 to 1,067 s each on 16 vCPUs (AMD EPYC, Intel Xeon).", "rev-vdW-DF2 single point on a slab in our DFT code, with a search for lower electronic states, 4 runs (148 to 150 atoms): 93 to 1,170 s each on 16 vCPUs (AMD EPYC, Intel Xeon).", "a search for a fragment's poses with the learned potential PET-MAD (102 atoms): 235 s on 16 vCPUs (AMD EPYC).", "a search for a fragment's poses among spectators with the learned potential PET-MAD (150 atoms): 848 s on 16 vCPUs (AMD EPYC).", "r²SCAN+rVV10 single point on a slab in our DFT code, with a search for lower electronic states, 3 runs (148 to 150 atoms): 337 to 513 s each on 16 vCPUs (AMD EPYC, Intel Xeon).", "optB88-vdW single point on a slab in our DFT code, with a search for lower electronic states, 3 runs (148 to 150 atoms): 109 to 155 s each on 16 vCPUs (AMD EPYC, Intel Xeon).", "RPBE single point on a slab in our DFT code, with a search for lower electronic states, 3 runs (148 to 150 atoms): 107 to 189 s each on 16 vCPUs (AMD EPYC, Intel Xeon).", "rev-vdW-DF2 force constants of an adsorbate by finite differences in our DFT code (150 atoms): 558 s on 16 vCPUs (AMD EPYC).", "rev-vdW-DF2 relaxation with a molecule's height held in our DFT code, with the learned potential PET-MAD choosing the steps, 2 runs (150 atoms): 193 to 246 s each on 16 vCPUs (AMD EPYC)."]}